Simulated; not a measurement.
{"series": "on α-cristobalite SiO₂(101) with 4.9 single silanols per nm²: first M(NMe₂)₄ binds at O–H and loses NMe₂ as HNMe₂; and in this step the radical OH takes a hydrogen from the grafted group's NMe₂", "what_changes": "the central atom M", "about": "These values are gathered from the members' own records, and the series may have further members that aren't given here. A pair of members is compared in the methods that have both. The methods disagree on it if two put it in opposite orders, each by more than any stated margin, and it's otherwise too close to tell if one is within that margin. Signs are counted likewise. A percentage is null where the mean size is within the margin. Agreement between methods doesn't show that they're right.", "quantities": [{"quantity": "the largest rise on the whole way from the reactants to the products, any desorption included, in eV", "methods_and_checks": ["Plane-wave PAW DFT on slabs in the DFT code, with no zero-point terms. A learned potential proposed the structures, r²SCAN+rVV10 converged them, and any other method is a single point on those. This sort of step hasn't been checked against measurements. Where 17 of our saddles' energies from the gas were set against experiments, mostly for small molecules on silicon and metals, r²SCAN+rVV10 was off by 0.38 eV on average (70% of their mean size), and too low in 16. On the same structures the error was 0.30 eV (55%) in rev-vdW-DF2, 0.28 eV (51%) in RPBE. RPBE has no dispersion term, so can put a state that dispersion binds, as it does a large adsorbed molecule, far too high. The methods' agreement is therefore also counted without it."], "members": [{"member": "Sn", "note": "Its own record lists a doubt. Its radical was aimed by rule, with no wider search. It takes a hydrogen bond from an OH neither at the path's start nor at its top saddle.", "r²SCAN+rVV10": 0.97, "HSE06-D3(BJ)": 0.7, "rev-vdW-DF2": 0.75, "RPBE": 0.45, "ωB97M-V": 0.8}, {"member": "Zr", "note": "No saddle was found. Its own record lists a doubt. It counts from a metastable form of the surface, which other members may not.", "r²SCAN+rVV10": 0.22, "HSE06-D3(BJ)": 0.21, "rev-vdW-DF2": 0.19, "RPBE": 0.05, "ωB97M-V": 0.21}], "agreement": {"margin": 0.03, "all methods but RPBE": {"on_each_member's_sign": {"agree": 2, "disagree": 0}, "on_each_pair's_order": {"agree": 1, "disagree": 0}}, "all methods": {"on_each_member's_sign": {"agree": 2, "disagree": 0}, "on_each_pair's_order": {"agree": 1, "disagree": 0}}, "HSE06-D3(BJ) against r²SCAN+rVV10": {"on_each_member's_sign": {"agree": 2, "disagree": 0}, "on_each_pair's_order": {"agree": 1, "disagree": 0}, "mean_difference": -0.14, "mean_absolute_difference_as_percent_of_the_mean_size": 23.5, "mean_absolute_difference_in_changes_between_members_as_percent_of_their_mean_size": 34.7}, "rev-vdW-DF2 against r²SCAN+rVV10": {"on_each_member's_sign": {"agree": 2, "disagree": 0}, "on_each_pair's_order": {"agree": 1, "disagree": 0}, "mean_difference": -0.125, "mean_absolute_difference_as_percent_of_the_mean_size": 21.0, "mean_absolute_difference_in_changes_between_members_as_percent_of_their_mean_size": 25.3}, "ωB97M-V against r²SCAN+rVV10": {"on_each_member's_sign": {"agree": 2, "disagree": 0}, "on_each_pair's_order": {"agree": 1, "disagree": 0}, "mean_difference": -0.09, "mean_absolute_difference_as_percent_of_the_mean_size": 15.1, "mean_absolute_difference_in_changes_between_members_as_percent_of_their_mean_size": 21.3}, "RPBE against r²SCAN+rVV10": {"on_each_member's_sign": {"agree": 2, "disagree": 0}, "on_each_pair's_order": {"agree": 1, "disagree": 0}, "mean_difference": -0.345, "mean_absolute_difference_as_percent_of_the_mean_size": 58.0, "mean_absolute_difference_in_changes_between_members_as_percent_of_their_mean_size": 46.7}}}]}